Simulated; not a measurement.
{"fragment": "AlCl3", "formula": "AlCl3", "face": "η₂-CuAl(001)", "about": "Part of a network of reactions for the thermal atomic layer deposition of CuAl on itself. The slab was cut from the crystal at rev-vdW-DF2's lattice (a = 12.064, b = 4.085, c = 6.914 Å), and is 11.3 Å thick, with its lowest 70% of atoms held and Al and Cu outermost. That cell is monoclinic, with β = 124.9°. In rev-vdW-DF2 it had the lowest surface energy of 43 endings of 6 low-index faces that aren't polar, each in its smallest cell, at chemical potentials midway between those of the film's equilibria with its two neighbouring solids. In rev-vdW-DF2's tests of this slab with Cl, CO and an adatom, a finer k-mesh than the energies' moved an energy of adsorption by up to 0.02 eV (1.6%), a wider cell (where the site was the same) by 0.01 eV (1.1%), and more held layers by 0.05 eV (3.6%), where the percentages are of those energies' mean size. The film is taken to be this form of the crystal, though it may grow in another, or be amorphous.", "method": "Plane-wave PAW DFT. rev-vdW-DF2 made the structures and vibrations, from starts that learned potentials proposed, and r²SCAN+rVV10, optB88-vdW and RPBE are single points on those structures. optB88-vdW is close kin to rev-vdW-DF2, so their agreement shows little, and RPBE has no dispersion, so it binds large fragments too weakly. A star marks what is adsorbed. Each fragment is alone in its cell on a clean face, where a film that grows is crowded and rough. Energies are electronic, with no zero-point energy unless they say so. The slab is Al60Cu55, with its lowest 80 atoms held, in a cell of 1.23 nm² by 30 Å, with a dipole correction. Its k-mesh is 2×2 shifted for structures and 3×3 shifted for energies, which are extrapolated from a Gaussian smearing of 0.2 eV. Each energy had a search for lower electronic states. rev-vdW-DF2's also tested for a magnet, and the other methods have spin only where it found one. Free molecules and solids were relaxed in rev-vdW-DF2 too, in cells and meshes of their own, and each method has one cutoff for them and the slab. Atoms count as bonded within 1.22 times the sum of their covalent radii plus 0.1 Å, and hollows of different stacking aren't told apart. Wavenumbers are with the slab held still, so by the reduced mass the stretch of a bond to one of its atoms is too low, by up to about half where that atom is much the lighter.", "search": "The learned potential PET-MAD relaxed 112 starts, which were made by bringing the free molecule down onto the face, and as that could put its centre on the slab, 48 more that were docked. It then tried 64 changes to the lowest. Another learned potential relaxed 144 more starts. DFT relaxed 3 of the proposed structures.", "known_errors": ["Against 9 binding energies of H, O and small molecules on Ru, Rh and Ir, derived from measurements, the mean absolute error was 0.33 eV (29% of the mean size) in rev-vdW-DF2, 0.49 (43%) in r²SCAN+rVV10, 0.33 (29%) in optB88-vdW and 0.29 (25%) in RPBE. In rev-vdW-DF2, all of them were too strong. RPBE's error is mostly that of NH₃ and two alkanes, which it binds too weakly or not at all. In rev-vdW-DF2, 7 differences between them of over 0.2 eV (0.61 on average) were 25% off, and 100% had the right sign. So rev-vdW-DF2 missed our pass mark (0.2 eV and 25%, with differences under 50% off and 85% right in sign). Trends between faces are barely tested. No measured case had a halogen, a precursor or a large ligand, or was on Mo or a compound.", "In all 26 whole reactions that were checked against tabulated enthalpies (of metal halides, carbonyls and RuO₄), all four methods put the way from the gaseous precursor to the film too far uphill, by a mean 1.6 to 1.9 eV a molecule (47% to 57% of the mean size). Their spread doesn't show this error, and how it's shared among the steps is unknown.", "A random 75 early fragments were searched again, about three times as hard and from another seed. In rev-vdW-DF2 that found a state over 0.1 eV lower (3% of a mean formation energy) in 6 of them, by at most 0.8 eV. The larger ones among them had had about 50 to 65 starts on PET-MAD, where later ones have 112."], "adsorption_energy_eV": {"reaction": "AlCl3(g) → AlCl3*", "rev-vdW-DF2": -2.21, "r²SCAN+rVV10": -2.38, "optB88-vdW": -2.28, "RPBE": -1.41, "range": "0.97 eV, 47% of their mean size (0.17 eV without RPBE)", "signs": "agree"}, "formation_energy_eV": {"reaction": "Al(solid) + 3 HCl(g) → AlCl3* + 1.5 H2(g)", "rev-vdW-DF2": -5.22, "r²SCAN+rVV10": -5.5, "optB88-vdW": -5.56, "RPBE": -4.3, "range": "1.26 eV, 24% of their mean size (0.34 eV without RPBE)", "signs": "agree"}, "desorption": {"about": "Whole, by detailed balance with an ideal gas, assuming that every collision sticks with no barrier, on 15 sites a nm². It may react sooner. The adsorbate's atoms vibrate harmonically on a rigid slab, with imaginary modes and those under 50 cm⁻¹ raised to that, which understates the entropy of what is loosely bound.", "°C": [200, 300, 400], "rev-vdW-DF2_zero_point_change_on_adsorbing_eV": 0.01, "free_energy_of_adsorption_at_10_Pa_eV": {"rev-vdW-DF2": [-0.95, -0.71, -0.46], "r²SCAN+rVV10": [-1.12, -0.87, -0.62], "optB88-vdW": [-1.02, -0.77, -0.53], "RPBE": [-0.15, 0.09, 0.34]}, "log10_rate_constant_per_s": {"rev-vdW-DF2": [-6.3, -2.4, 0.3], "r²SCAN+rVV10": [-8.1, -3.8, -0.9], "optB88-vdW": [-7.0, -3.0, -0.2], "RPBE": [2.2, 4.6, 6.3], "range": [10.3, 8.4, 7.2], "range_without_RPBE": [1.8, 1.4, 1.2]}}, "in_rev-vdW-DF2": {"bonded": "Al to 2 Al and 1 Cu; Cl to 1 Al (×2)", "bonds_to_the_slab_Å": {"Al1–Cu(s)": [2.35], "Al1–Al(s)": [3.02, 3.02], "Cl2–Al(s)": [2.38], "Cl3–Al(s)": [2.38]}, "own_bonds_Å": {"Al1–Cl2": 2.33, "Al1–Cl3": 2.33, "Al1–Cl4": 2.12}, "bader_charge_e": -0.47, "bader_charges_e": {"Al1": 2.07, "Cl2": -0.87, "Cl3": -0.87, "Cl4": -0.81}, "work_function_eV": {"clean": 4.09, "with_it": 4.75}, "d_band_centre_of_the_bonded_atoms_when_clean_eV": -3.45, "largest_move_of_a_slab_atom_Å": 0.17, "wavenumbers_cm-1": "43 45 64 80 127 135 168 179 209 322 324 514", "poses_and_their_eV_above_it_on_the_structures_mesh": [["Al to 2 Al and 1 Cu; Cl to 1 Al (×2)", 0.0], ["Al to 1 Al; Cl to 1 Al (×2)", 0.05], ["Al to 2 Al and 1 Cu; Cl to 1 Al (×2)", 0.09]], "structure_Å": "Al1 0.00 0.00 2.21; Cl2 -0.76 2.19 2.43; Cl3 2.28 0.39 2.43; Cl4 -0.63 -1.07 3.93; Cu(s) -0.30 -0.51 -0.06; Al(s) -1.31 1.78 0.15; Al(s) 2.19 -0.28 0.15"}, "run_times": ["a search for a fragment's poses with the learned potential PET-MAD (119 atoms): 995 s on 16 vCPUs (Intel Xeon).", "relaxations with a learned potential, and not DFT (119 atoms): 34 s on one shared H100.", "rev-vdW-DF2 relaxation of a slab, 4 runs (115 to 119 atoms): 109 to 158 s each on 16 vCPUs (AMD EPYC, Intel Xeon).", "rev-vdW-DF2 single point on a slab, with a search for lower electronic states, 4 runs (115 to 119 atoms): 36 to 1,138 s each on 16 vCPUs (AMD EPYC, Intel Xeon).", "r²SCAN+rVV10 single point on a slab, with a search for lower electronic states, 2 runs (115 to 119 atoms): 228 to 499 s each on 16 vCPUs (AMD EPYC, Intel Xeon).", "optB88-vdW single point on a slab, with a search for lower electronic states, 2 runs (115 to 119 atoms): 106 to 135 s each on 16 vCPUs (Intel Xeon).", "RPBE single point on a slab, with a search for lower electronic states, 2 runs (115 to 119 atoms): 85 to 116 s each on 16 vCPUs (AMD EPYC, Intel Xeon).", "rev-vdW-DF2 force constants of an adsorbate by finite differences in the DFT code (119 atoms): 679 s on 16 vCPUs (AMD EPYC)."]}